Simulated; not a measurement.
{"material": "amorphous Hf₀.₉Sc₀.₁O₁.₉₅ on GaP", "family": "amorphous insulators on silicon, germanium and other cubic channels", "design": {"channel": "GaP", "host": "Hf", "guest": "Sc", "share": 0.1, "nitrogen": 0}, "what": "one periodic stack of amorphous Hf₀.₉Sc₀.₁O₁.₉₅ and GaP(001), with two interfaces", "formula": "Ga48Hf36Sc4O90P40", "method": "A stack is periodic, with two abrupt interfaces on GaP(001), and has no native oxide, interlayer, hydrogen or fixed charge. Both of the channel's faces end in Ga. The insulator has just enough extra anions to take the electrons of the faces' cut bonds. The insulator was melted and quenched between the faces by the learned potential PET-MAD, with every mass set to 25 u, under restraints that keep the channel whole, its back bonds free of anions, the anions apart and the film unpolarised. Then r²SCAN relaxed it for up to about eight steps at one k-point, with the channel's inner planes held, and lined up the two sides by the potentials at their atoms. The insulator's edges are medians over 6 cells of the glass alone, which PET-MAD quenched and r²SCAN relaxed. They are from PBE0 with 1/ε∞ of exact exchange, in one snapshot of PET-MAD's zero-point and 300 K vibrations. The channel's edges are HSE06's at r²SCAN's lattice, with the valence edge raised as spin–orbit coupling raises r²SCAN's. The code is our DFT code, but for the channel's lattice and spin–orbit shift and the glass's ε∞, which are VASP's.", "check_against_measurements": {"summary": "This method failed its check, against internal photoemission from one group on 12 channels and photoemission from seven groups on silicon. Between channels, a change in the insulator's conduction edge over the channel's valence edge was 0.68 eV off (root mean square), where 0.5 was allowed and predicting no change gives 0.70. A change of insulator was 0.69 eV off for electrons, against 0.64, and 0.87 for holes, against 0.92. Without silica, both were about twice as far off as predicting no change. Against internal photoemission, the conduction edges of insulators other than silica lay 0.5 eV too low on silicon, on average, and 0.5 eV too high on germanium. Barriers for holes were 0.7 eV too high on average, and Al₂O₃'s and HfO₂'s on silicon 0.9 to 2.3 eV too high. Nine of the alloy channels weren't compared, SiGe among them. The channel's gap, which the barrier for electrons subtracts, is unchecked, as are the density, the permittivity and the bonds.", "properties": {}}, "caveats": ["The potential feels no long-range field, and it sets where the ions near the interface end up, and so the interface's dipole. Melting eight pairs again in r²SCAN moved their mean barriers by up to 0.7 eV, and the standard errors leave that out.", "A stack has a gap if r²SCAN gives it over 0.3 eV at its one k-point. The others are averaged in, and the mean is unsound if they are the majority.", "By our own rule, a cell is partly crystallised if its cations' strongest Bragg peak is over half a perfect crystal's. Glassy ones have 0.15 to 0.4 of it, and some lie between.", "The hybrid's gaps of these glasses can miss those of real films by about 2 eV either way. Silica's is 9.9 eV against a measured 8.9 (Afanas'ev and Stesmans, 2000)."], "this_stack": {"electron_barrier_ev": 1.454, "hole_barrier_ev": 2.372, "r2scan_gap_at_one_k_point_ev": 2.141}, "mean_of_all_stacks": {"electron_barrier_ev": 1.496, "hole_barrier_ev": 2.329, "percent_with_a_gap": 100.0}, "partly_crystallised": false, "strongest_bragg_peak_of_the_cations": 0.251, "mean_atom_of_the_channel_faces": {"bonds_to_insulator_anions": 2.062, "bonds_to_insulator_cations": 0.188, "bonds_along_the_face": 0.0, "share_with_under_four_bonds": 0.062}, "largest_force_left_ev_angstrom": 0.112, "quench_ps": 13.8, "structure_from_learned_potential": {"lattice_angstrom": [[10.9, 0.0, 0.0], [0.0, 10.9, 0.0], [0.0, 0.0, 31.545]], "sites_fractional": [["Ga", 0.0106, 0.0142, 0.4285], ["Ga", 0.2403, 0.237, 0.4219], ["Ga", 0.9892, 0.5258, 0.4488], ["Ga", 0.1992, 0.7577, 0.4436], ["Ga", 0.5119, 0.0033, 0.432], ["Ga", 0.7288, 0.2275, 0.4369], ["Ga", 0.503, 0.5068, 0.4279], ["Ga", 0.7854, 0.7947, 0.433], ["P", 0.118, 0.3879, 0.3909], ["P", 0.3819, 0.1195, 0.3866], ["P", 0.1258, 0.8784, 0.3872], ["P", 0.3604, 0.6358, 0.3969], ["P", 0.6253, 0.3698, 0.3906], ["P", 0.872, 0.1334, 0.3902], ["P", 0.634, 0.8812, 0.3885], ["P", 0.8771, 0.6299, 0.3928], ["Ga", 0.0028, 0.2589, 0.3469], ["Ga", 0.2533, 0.9993, 0.3444], ["Ga", 0.9992, 0.7475, 0.3462], ["Ga", 0.2485, 0.5016, 0.3477], ["Ga", 0.5007, 0.2505, 0.3447], ["Ga", 0.753, 0.005, 0.3449], ["Ga", 0.4995, 0.7509, 0.3485], ["Ga", 0.7536, 0.5036, 0.3477], ["P", 0.125, 0.125, 0.3023], ["P", 0.375, 0.375, 0.3023], ["P", 0.125, 0.625, 0.3023], ["P", 0.375, 0.875, 0.3023], ["P", 0.625, 0.125, 0.3023], ["P", 0.875, 0.375, 0.3023], ["P", 0.625, 0.625, 0.3023], ["P", 0.875, 0.875, 0.3023], ["Ga", 0.0, 0.0, 0.2592], ["Ga", 0.25, 0.25, 0.2592], ["Ga", 0.0, 0.5, 0.2592], ["Ga", 0.25, 0.75, 0.2592], ["Ga", 0.5, 0.0, 0.2592], ["Ga", 0.75, 0.25, 0.2592], ["Ga", 0.5, 0.5, 0.2592], ["Ga", 0.75, 0.75, 0.2592], ["P", 0.125, 0.375, 0.216], ["P", 0.375, 0.125, 0.216], ["P", 0.125, 0.875, 0.216], ["P", 0.375, 0.625, 0.216], ["P", 0.625, 0.375, 0.216], ["P", 0.875, 0.125, 0.216], ["P", 0.625, 0.875, 0.216], ["P", 0.875, 0.625, 0.216], ["Ga", 0.0, 0.25, 0.1728], ["Ga", 0.25, 0.0, 0.1728], ["Ga", 0.0, 0.75, 0.1728], ["Ga", 0.25, 0.5, 0.1728], ["Ga", 0.5, 0.25, 0.1728], ["Ga", 0.75, 0.0, 0.1728], ["Ga", 0.5, 0.75, 0.1728], ["Ga", 0.75, 0.5, 0.1728], ["P", 0.125, 0.125, 0.1296], ["P", 0.375, 0.375, 0.1296], ["P", 0.125, 0.625, 0.1296], ["P", 0.375, 0.875, 0.1296], ["P", 0.625, 0.125, 0.1296], ["P", 0.875, 0.375, 0.1296], ["P", 0.625, 0.625, 0.1296], ["P", 0.875, 0.875, 0.1296], ["Ga", 0.0047, 0.9949, 0.0826], ["Ga", 0.2487, 0.2463, 0.0874], ["Ga", 0.9986, 0.5077, 0.0862], ["Ga", 0.2496, 0.7449, 0.0834], ["Ga", 0.5098, 0.9906, 0.0887], ["Ga", 0.7493, 0.25, 0.0886], ["Ga", 0.4974, 0.5007, 0.087], ["Ga", 0.7576, 0.7533, 0.0837], ["P", 0.1275, 0.3827, 0.0453], ["P", 0.3735, 0.1042, 0.0499], ["P", 0.1347, 0.8632, 0.0343], ["P", 0.3741, 0.6143, 0.039], ["P", 0.6228, 0.374, 0.0468], ["P", 0.8684, 0.1295, 0.0434], ["P", 0.6363, 0.8847, 0.0401], ["P", 0.8818, 0.6287, 0.0379], ["Ga", 0.9757, 0.2833, 0.0083], ["Ga", 0.3033, 0.9612, 0.9976], ["Ga", 0.0042, 0.7411, 0.9864], ["Ga", 0.2712, 0.4623, 0.9956], ["Ga", 0.4835, 0.2457, 0.0134], ["Ga", 0.7105, 0.0593, 0.9959], ["Ga", 0.5298, 0.7267, 0.0048], ["Ga", 0.7398, 0.5015, 0.0021], ["O", 0.0054, 0.5305, 0.6402], ["Hf", 0.8668, 0.8986, 0.809], ["Hf", 0.8876, 0.6099, 0.6001], ["O", 0.7897, 0.1045, 0.9456], ["O", 0.9249, 0.1238, 0.8838], ["O", 0.2057, 0.7509, 0.6533], ["O", 0.9994, 0.9474, 0.5579], ["O", 0.8243, 0.9058, 0.7441], ["O", 0.0739, 0.663, 0.4694], ["O", 0.8504, 0.3767, 0.9769], ["O", 0.0619, 0.2512, 0.6267], ["O", 0.3904, 0.3251, 0.785], ["O", 0.9881, 0.388, 0.8847], ["O", 0.3822, 0.1422, 0.6187], ["O", 0.7495, 0.5244, 0.7396], ["O", 0.0645, 0.1298, 0.7176], ["O", 0.63, 0.6119, 0.9806], ["O", 0.0316, 0.383, 0.483], ["Hf", 0.3711, 0.0179, 0.6622], ["O", 0.4082, 0.2749, 0.7005], ["Hf", 0.3273, 0.9546, 0.5203], ["O", 0.7242, 0.6194, 0.6314], ["O", 0.2986, 0.2918, 0.4737], ["O", 0.0733, 0.654, 0.9386], ["Hf", 0.6052, 0.7502, 0.6537], ["O", 0.8453, 0.5234, 0.4871], ["Hf", 0.6395, 0.1481, 0.5261], ["Hf", 0.1473, 0.2494, 0.5048], ["Hf", 0.8815, 0.2748, 0.921], ["O", 0.9994, 0.4876, 0.5641], ["O", 0.4612, 0.0994, 0.5336], ["O", 0.7794, 0.1576, 0.6945], ["Sc", 0.0885, 0.7287, 0.7577], ["Hf", 0.3962, 0.2475, 0.5709], ["Hf", 0.6976, 0.329, 0.8199], ["O", 0.1853, 0.9992, 0.635], ["O", 0.0473, 0.2354, 0.9571], ["Hf", 0.0739, 0.8673, 0.6596], ["O", 0.5319, 0.0638, 0.6915], ["O", 0.9654, 0.6627, 0.7141], ["O", 0.5665, 0.5209, 0.4788], ["Hf", 0.2997, 0.7811, 0.8371], ["O", 0.3568, 0.317, 0.9832], ["O", 0.9388, 0.7784, 0.6285], ["O", 0.7385, 0.9741, 0.8478], ["Hf", 0.1587, 0.0317, 0.7593], ["O", 0.7095, 0.7507, 0.8021], ["O", 0.7351, 0.0288, 0.5582], ["Hf", 0.2299, 0.2306, 0.9371], ["O", 0.1678, 0.2035, 0.8773], ["O", 0.9441, 0.0298, 0.6336], ["O", 0.3961, 0.0935, 0.8059], ["O", 0.7644, 0.4774, 0.5656], ["Hf", 0.5958, 0.4795, 0.6001], ["O", 0.2377, 0.4274, 0.8418], ["Hf", 0.0123, 0.194, 0.8337], ["O", 0.1596, 0.5543, 0.7546], ["O", 0.6761, 0.8772, 0.9288], ["Hf", 0.13, 0.504, 0.8885], ["O", 0.3988, 0.6342, 0.8118], ["Hf", 0.4982, 0.855, 0.9133], ["Sc", 0.092, 0.8038, 0.9024], ["Hf", 0.9581, 0.1898, 0.6756], ["O", 0.9169, 0.3612, 0.6987], ["O", 0.269, 0.0672, 0.9552], ["O", 0.2147, 0.4397, 0.9391], ["Hf", 0.1441, 0.442, 0.6042], ["O", 0.2158, 0.4464, 0.6665], ["O", 0.5693, 0.6208, 0.5618], ["Hf", 0.4023, 0.4348, 0.6744], ["O", 0.7032, 0.7591, 0.4808], ["O", 0.587, 0.1975, 0.8412], ["O", 0.95, 0.864, 0.8669], ["O", 0.2806, 0.8533, 0.8936], ["Hf", 0.5766, 0.6619, 0.8332], ["O", 0.4233, 0.3988, 0.6086], ["Hf", 0.687, 0.6093, 0.5121], ["O", 0.5819, 0.2958, 0.5614], ["Sc", 0.0508, 0.501, 0.6992], ["O", 0.7669, 0.2636, 0.4943], ["O", 0.1692, 0.1911, 0.7963], ["O", 0.396, 0.2595, 0.8969], ["O", 0.5306, 0.687, 0.8924], ["O", 0.6366, 0.4938, 0.8304], ["O", 0.6155, 0.4073, 0.6637], ["Hf", 0.7991, 0.6987, 0.745], ["O", 0.3466, 0.8381, 0.5656], ["Hf", 0.5651, 0.2003, 0.9085], ["O", 0.6103, 0.0363, 0.7648], ["O", 0.412, 0.5276, 0.7281], ["Hf", 0.3344, 0.7147, 0.611], ["O", 0.9935, 0.0341, 0.801], ["O", 0.2039, 0.862, 0.7928], ["O", 0.6336, 0.2897, 0.7589], ["Hf", 0.563, 0.0137, 0.8256], ["O", 0.518, 0.031, 0.8921], ["O", 0.1572, 0.6698, 0.8578], ["Hf", 0.728, 0.3663, 0.7104], ["O", 0.2266, 0.3259, 0.56], ["O", 0.7117, 0.9042, 0.6431], ["Hf", 0.0781, 0.0992, 0.5875], ["Hf", 0.6995, 0.9928, 0.7065], ["O", 0.9574, 0.8686, 0.9491], ["O", 0.9165, 0.8948, 0.4596], ["Hf", 0.8397, 0.912, 0.5917], ["Hf", 0.466, 0.169, 0.7464], ["O", 0.0908, 0.8862, 0.7217], ["O", 0.1181, 0.1289, 0.4539], ["O", 0.9911, 0.2191, 0.5448], ["O", 0.6188, 0.1109, 0.4609], ["O", 0.2372, 0.5844, 0.5859], ["Sc", 0.0019, 0.8136, 0.5091], ["O", 0.1811, 0.8604, 0.4924], ["O", 0.6503, 0.7741, 0.7119], ["O", 0.4463, 0.8543, 0.6471], ["O", 0.8579, 0.7444, 0.5534], ["O", 0.2142, 0.095, 0.5422], ["Hf", 0.3118, 0.2434, 0.8361], ["Hf", 0.3189, 0.4958, 0.7793], ["O", 0.5775, 0.1602, 0.9732], ["O", 0.9395, 0.7357, 0.791], ["O", 0.4257, 0.8477, 0.973], ["O", 0.7147, 0.31, 0.8948], ["O", 0.4741, 0.6111, 0.6409], ["O", 0.4208, 0.918, 0.4692], ["Hf", 0.8324, 0.9538, 0.9091], ["Hf", 0.8907, 0.3787, 0.5263], ["O", 0.3154, 0.05, 0.7246], ["O", 0.8716, 0.2895, 0.8113], ["O", 0.4796, 0.8506, 0.8377]]}, "structure_after_r2scan": {"lattice_angstrom": [[10.9, 0.0, 0.0], [0.0, 10.9, 0.0], [0.0, 0.0, 31.545]], "sites_fractional": [["Ga", 0.0105, 0.0146, 0.4281], ["Ga", 0.2389, 0.2388, 0.4213], ["Ga", 0.9898, 0.5261, 0.448], ["Ga", 0.2011, 0.7569, 0.443], ["Ga", 0.5109, 0.0058, 0.4307], ["Ga", 0.7275, 0.2296, 0.4364], ["Ga", 0.5027, 0.5076, 0.429], ["Ga", 0.7841, 0.796, 0.4329], ["P", 0.1162, 0.3888, 0.3904], ["P", 0.3805, 0.1218, 0.3861], ["P", 0.1261, 0.8788, 0.387], ["P", 0.3603, 0.6359, 0.3973], ["P", 0.6242, 0.3719, 0.3905], ["P", 0.8711, 0.1344, 0.3902], ["P", 0.6336, 0.882, 0.3882], ["P", 0.8761, 0.6314, 0.3928], ["Ga", 0.0022, 0.258, 0.3465], ["Ga", 0.253, 0.9995, 0.3442], ["Ga", 0.9992, 0.7483, 0.3461], ["Ga", 0.2488, 0.5018, 0.3476], ["Ga", 0.501, 0.2514, 0.3445], ["Ga", 0.7533, 0.0053, 0.3448], ["Ga", 0.4994, 0.7508, 0.3485], ["Ga", 0.7534, 0.5041, 0.3476], ["P", 0.125, 0.125, 0.3023], ["P", 0.375, 0.375, 0.3023], ["P", 0.125, 0.625, 0.3023], ["P", 0.375, 0.875, 0.3023], ["P", 0.625, 0.125, 0.3023], ["P", 0.875, 0.375, 0.3023], ["P", 0.625, 0.625, 0.3023], ["P", 0.875, 0.875, 0.3023], ["Ga", 0.0, 0.0, 0.2592], ["Ga", 0.25, 0.25, 0.2592], ["Ga", 0.0, 0.5, 0.2592], ["Ga", 0.25, 0.75, 0.2592], ["Ga", 0.5, 0.0, 0.2592], ["Ga", 0.75, 0.25, 0.2592], ["Ga", 0.5, 0.5, 0.2592], ["Ga", 0.75, 0.75, 0.2592], ["P", 0.125, 0.375, 0.216], ["P", 0.375, 0.125, 0.216], ["P", 0.125, 0.875, 0.216], ["P", 0.375, 0.625, 0.216], ["P", 0.625, 0.375, 0.216], ["P", 0.875, 0.125, 0.216], ["P", 0.625, 0.875, 0.216], ["P", 0.875, 0.625, 0.216], ["Ga", 0.0, 0.25, 0.1728], ["Ga", 0.25, 0.0, 0.1728], ["Ga", 0.0, 0.75, 0.1728], ["Ga", 0.25, 0.5, 0.1728], ["Ga", 0.5, 0.25, 0.1728], ["Ga", 0.75, 0.0, 0.1728], ["Ga", 0.5, 0.75, 0.1728], ["Ga", 0.75, 0.5, 0.1728], ["P", 0.125, 0.125, 0.1296], ["P", 0.375, 0.375, 0.1296], ["P", 0.125, 0.625, 0.1296], ["P", 0.375, 0.875, 0.1296], ["P", 0.625, 0.125, 0.1296], ["P", 0.875, 0.375, 0.1296], ["P", 0.625, 0.625, 0.1296], ["P", 0.875, 0.875, 0.1296], ["Ga", 0.0007, 0.9979, 0.0821], ["Ga", 0.2477, 0.247, 0.0871], ["Ga", 0.9996, 0.5061, 0.0858], ["Ga", 0.2491, 0.7446, 0.0833], ["Ga", 0.508, 0.9913, 0.089], ["Ga", 0.7522, 0.245, 0.0868], ["Ga", 0.4986, 0.498, 0.0865], ["Ga", 0.7564, 0.7528, 0.0842], ["P", 0.1243, 0.3782, 0.0439], ["P", 0.3725, 0.1054, 0.0495], ["P", 0.1318, 0.8639, 0.0346], ["P", 0.3709, 0.6096, 0.0388], ["P", 0.6223, 0.3698, 0.0454], ["P", 0.8613, 0.1182, 0.04], ["P", 0.6314, 0.8809, 0.0415], ["P", 0.8806, 0.6283, 0.038], ["Ga", 0.9709, 0.2753, 0.0074], ["Ga", 0.2977, 0.9643, 0.9985], ["Ga", 0.0013, 0.7427, 0.9868], ["Ga", 0.2693, 0.4571, 0.9945], ["Ga", 0.4838, 0.2416, 0.0107], ["Ga", 0.6945, 0.0326, 0.9865], ["Ga", 0.5278, 0.7228, 0.0064], ["Ga", 0.7385, 0.5016, 0.0021], ["O", 0.0092, 0.53, 0.6406], ["Hf", 0.8667, 0.8908, 0.8101], ["Hf", 0.8906, 0.6084, 0.6001], ["O", 0.7944, 0.1158, 0.9449], ["O", 0.9208, 0.1248, 0.8815], ["O", 0.2133, 0.7551, 0.6476], ["O", 0.9976, 0.946, 0.5564], ["O", 0.8235, 0.8982, 0.7448], ["O", 0.0752, 0.663, 0.4682], ["O", 0.8492, 0.3775, 0.9763], ["O", 0.0581, 0.2505, 0.6255], ["O", 0.3846, 0.3223, 0.7831], ["O", 0.9844, 0.3948, 0.8843], ["O", 0.3943, 0.1343, 0.6175], ["O", 0.75, 0.5143, 0.7425], ["O", 0.061, 0.1187, 0.7143], ["O", 0.629, 0.6125, 0.9804], ["O", 0.0328, 0.3848, 0.4825], ["Hf", 0.3739, 0.0114, 0.6608], ["O", 0.4156, 0.2717, 0.6991], ["Hf", 0.328, 0.9535, 0.5185], ["O", 0.7279, 0.6168, 0.6313], ["O", 0.2983, 0.2958, 0.4727], ["O", 0.0709, 0.6566, 0.9387], ["Hf", 0.608, 0.7443, 0.6538], ["O", 0.8462, 0.5258, 0.487], ["Hf", 0.6404, 0.1464, 0.525], ["Hf", 0.1489, 0.2504, 0.5038], ["Hf", 0.8774, 0.2804, 0.9205], ["O", 0.0012, 0.487, 0.5642], ["O", 0.4618, 0.0989, 0.5315], ["O", 0.7777, 0.1518, 0.6942], ["Sc", 0.0867, 0.7235, 0.7569], ["Hf", 0.4004, 0.244, 0.5708], ["Hf", 0.6972, 0.3314, 0.8197], ["O", 0.1881, 0.0026, 0.6326], ["O", 0.0452, 0.2357, 0.9554], ["Hf", 0.0802, 0.8678, 0.6564], ["O", 0.5317, 0.054, 0.6919], ["O", 0.9613, 0.6529, 0.7152], ["O", 0.5697, 0.522, 0.4793], ["Hf", 0.2986, 0.7816, 0.836], ["O", 0.355, 0.3128, 0.9807], ["O", 0.9457, 0.7761, 0.6264], ["O", 0.7352, 0.96, 0.8501], ["Hf", 0.1557, 0.0255, 0.7569], ["O", 0.7105, 0.7432, 0.8029], ["O", 0.7349, 0.0269, 0.5577], ["Hf", 0.2253, 0.2287, 0.9354], ["O", 0.1623, 0.2, 0.8752], ["O", 0.9441, 0.0275, 0.6316], ["O", 0.3994, 0.0938, 0.8057], ["O", 0.7662, 0.4758, 0.5653], ["Hf", 0.5995, 0.4746, 0.6003], ["O", 0.2325, 0.4258, 0.8404], ["Hf", 0.0087, 0.19, 0.8312], ["O", 0.1618, 0.5514, 0.7536], ["O", 0.673, 0.9123, 0.9397], ["Hf", 0.1269, 0.5063, 0.8879], ["O", 0.3956, 0.6308, 0.8145], ["Hf", 0.4899, 0.8639, 0.9159], ["Sc", 0.0947, 0.8064, 0.9039], ["Hf", 0.9546, 0.185, 0.6737], ["O", 0.9166, 0.3555, 0.6983], ["O", 0.2624, 0.0646, 0.9539], ["O", 0.2123, 0.4385, 0.9374], ["Hf", 0.1447, 0.438, 0.6041], ["O", 0.2172, 0.4399, 0.6665], ["O", 0.5681, 0.6188, 0.5631], ["Hf", 0.4031, 0.4329, 0.6743], ["O", 0.7008, 0.7603, 0.4805], ["O", 0.5971, 0.191, 0.8403], ["O", 0.9561, 0.8686, 0.8672], ["O", 0.2918, 0.8501, 0.8941], ["Hf", 0.5756, 0.6644, 0.8352], ["O", 0.428, 0.3928, 0.6091], ["Hf", 0.6892, 0.6122, 0.5129], ["O", 0.5853, 0.293, 0.5607], ["Sc", 0.0504, 0.4938, 0.6994], ["O", 0.767, 0.2644, 0.4937], ["O", 0.1662, 0.1839, 0.7938], ["O", 0.3925, 0.2579, 0.8937], ["O", 0.5536, 0.7065, 0.8948], ["O", 0.6245, 0.4925, 0.8304], ["O", 0.6235, 0.4053, 0.6635], ["Hf", 0.7976, 0.6901, 0.7463], ["O", 0.3532, 0.832, 0.5618], ["Hf", 0.5615, 0.2024, 0.9059], ["O", 0.6126, 0.0316, 0.7647], ["O", 0.4136, 0.5252, 0.7283], ["Hf", 0.3445, 0.7088, 0.6072], ["O", 0.9879, 0.0304, 0.799], ["O", 0.201, 0.8596, 0.7916], ["O", 0.6316, 0.2842, 0.7592], ["Hf", 0.5632, 0.0093, 0.825], ["O", 0.5122, 0.0308, 0.8902], ["O", 0.1567, 0.6743, 0.8584], ["Hf", 0.729, 0.3595, 0.7112], ["O", 0.2285, 0.3199, 0.5606], ["O", 0.7165, 0.898, 0.6436], ["Hf", 0.077, 0.0989, 0.5853], ["Hf", 0.7009, 0.9864, 0.7069], ["O", 0.9556, 0.8716, 0.9489], ["O", 0.9164, 0.8944, 0.4589], ["Hf", 0.8389, 0.9095, 0.5907], ["Hf", 0.4665, 0.1642, 0.7456], ["O", 0.095, 0.8762, 0.7188], ["O", 0.1181, 0.1304, 0.4531], ["O", 0.9915, 0.2205, 0.5436], ["O", 0.6185, 0.112, 0.4598], ["O", 0.2437, 0.5764, 0.5854], ["Sc", 0.0015, 0.8124, 0.5077], ["O", 0.1795, 0.8611, 0.4913], ["O", 0.6514, 0.765, 0.7121], ["O", 0.4515, 0.8497, 0.6443], ["O", 0.8537, 0.7412, 0.5527], ["O", 0.2131, 0.0921, 0.5406], ["Hf", 0.3055, 0.2413, 0.8341], ["Hf", 0.32, 0.4946, 0.7795], ["O", 0.5695, 0.1526, 0.9691], ["O", 0.9397, 0.7299, 0.7918], ["O", 0.4217, 0.85, 0.9746], ["O", 0.7111, 0.3151, 0.8931], ["O", 0.4772, 0.6052, 0.6415], ["O", 0.4166, 0.919, 0.4665], ["Hf", 0.8373, 0.9643, 0.909], ["Hf", 0.8913, 0.3796, 0.5254], ["O", 0.3131, 0.0478, 0.7232], ["O", 0.8711, 0.2917, 0.8095], ["O", 0.4772, 0.8465, 0.8337]]}, "definitions": "The barrier for holes is the channel's valence edge less the insulator's, and that for electrons is the insulator's conduction edge less the channel's. By our own rule, the glass's valence edge passes over one filled level for every 20 anions, which in oxides usually puts it 0.2 to 0.7 eV under the highest, and with nitrogen can put it further. Its conduction edge passes over up to as many empty levels that are spread over fewer than ten atoms.", "run_times": ["r²SCAN and HSE06 on the channel's crystal in our DFT code (8 atoms): 15 s on 16 vCPUs (AMD EPYC).", "melt, quench and vibrations of the glass with PET-MAD, 6 runs (106 atoms): 2,211 to 2,326 s each on 4 vCPUs (AMD EPYC).", "r²SCAN relaxation of the glass in our DFT code, 6 runs (106 atoms): 157 to 809 s each on 16 vCPUs (AMD EPYC, Intel Xeon).", "levels of the glass in our DFT code, once with HSE06 and twice with dielectric-dependent PBE0, 6 runs (106 atoms): 526 to 819 s each on 16 vCPUs (AMD EPYC, Intel Xeon).", "melt and quench of the insulator on the channel with PET-MAD, 10 runs (218 atoms): 744 to 1,340 s each on 16 vCPUs (AMD EPYC, Intel Xeon).", "r²SCAN relaxation of the stack in our DFT code, 10 runs (218 atoms): 202 to 871 s each on 16 vCPUs (AMD EPYC, Intel Xeon)."]}